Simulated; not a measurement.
{"formula": "AgAlSeS", "space_group": "I2_12_12_1", "property": "electric field gradients and quadrupole couplings", "method": {"name": "r²SCAN", "program": "dft", "known_error": "In our tests on 74 crystals, 83 quadrupole couplings of various elements lay typically 10% from the measured ones, and within 25% four times in five, though small ones can be far off."}, "notes": ["The gradients are for atoms at rest. Vzz is the tensor's principal value of largest size. A coupling is the size of eQVzz/h, for the isotope's tabulated quadrupole moment Q (Stone, IAEA, INDC(NDS)-0833, 2021).", "The remaining notes are on the crystal's structure and ground state.", "r²SCAN puts Cu's and Ag's filled d levels too high, so such a compound's gap is typically 0.6 to 1.1 eV too narrow, and can close."], "structure": {"cell": {"a": 5.763, "b": 5.96, "c": 10.63}, "sites": [["Ag", "4c", 0, 0.25, 0.1068], ["Al", "4c", 0, 0.25, 0.6213], ["Se", "4a", 0.2801, 0, 0.25], ["S", "4b", 0.25, 0.5515, 0]], "relaxed_in": "r²SCAN", "starting_structure": "a calculated one from the Open Quantum Materials Database"}, "values": {"sites": {"Ag": {"Vzz_1e21_V_per_m2": 4.62, "asymmetry": 0.79}, "Al": {"Vzz_1e21_V_per_m2": 0.27, "asymmetry": 0.26, "Vzz_axis": "at 83° to its shortest bond (to S)", "isotope": "27Al", "quadrupole_coupling_size_MHz": 0.953, "highest_NQR_line_MHz": 0.282}, "Se": {"Vzz_1e21_V_per_m2": 9.63, "asymmetry": 0.79}, "S": {"Vzz_1e21_V_per_m2": -5.77, "asymmetry": 0.55, "isotope": "33S", "quadrupole_coupling_size_MHz": 9.69, "highest_NQR_line_MHz": 5.08}}}, "ground_state": {"method": "r²SCAN", "program": "dft", "energy_above_hull_meV_per_atom": 4, "magnetic_order": "none"}, "notes_on_the_results": {"notes": ["By Löwdin's projections, Al's p orbital along the axis of Vzz holds 0.55 electrons, and the two across it 0.54 each on average. These counts move charge from anions to cations, so they compare only between sites with like neighbours, and to about 0.03 electron. In our tests an imbalance of under 0.2 electron followed the gradient poorly."]}, "run_times": {"this_property": ["r²SCAN single point with electric field gradients (8 atoms, 240 k-points): 15 s on 4 vCPUs (AMD EPYC).", "r²SCAN single point (8 atoms, 240 k-points): 19 s on 4 vCPUs (AMD EPYC).", "Together these used 2.3 vCPU-minutes."]}}